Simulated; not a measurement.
{"subject": "a clean grain boundary", "material": "Ru (hcp)", "boundary": "(11-24)[1-100] symmetric tilt boundary", "method": "Plane-wave PAW DFT in our DFT code, at 0 K, without vibrations or spin–orbit coupling. The cell is a periodic bicrystal of 60 atoms, with two equivalent boundaries about 13 Å apart. r²SCAN relaxed its atoms (to 0.01 eV/Å, from a shaken start in place of the program's test for saddles) and its third vector, with the other two held at r²SCAN's bulk lattice. The boundary's energy is the bicrystal's excess over the perfect crystal, on the same k-points in the plane. The work of separation is the energy to part one boundary into two faces in the same repeat, so it has no plastic work and no larger reconstruction. The faces are as the cut leaves them, and may keep part of the boundary. r²SCAN relaxed the faces on a coarser mesh, and their energy is on the bicrystal's. The values in PBEsol and RPBE are single points on r²SCAN's structures, scaled evenly to each method's own bulk volume. The bicrystal's mesh has 112 k-points, a Gaussian smearing of 0.15 eV is extrapolated to none, and the smooth cutoff's middle is 450 eV in r²SCAN, 450 eV in PBEsol and 450 eV in RPBE. The search for lower electronic states was on for these energies.", "search": "Potentials only proposed the structures. 1,062 trials, many with annealing, varied the grains' slide and the boundary's number of atoms, in repeats of up to 3 coincidence cells. Most ran on the learned potential NEP89, and the learned potential PET-MAD ranked the best. The first two searches, which were independent, ended on the same energy. r²SCAN relaxed 5 candidates, and this is the lowest that ended soundly, or the simplest within 0.003 J/m² plus 0.7% of it. The cut is the weakest that the potential found among 41 flat and wavy ones, with the two weakest compared in r²SCAN.", "lab_check": "This sort missed its lab check, of clean boundaries in metals. The median of three of our higher-energy boundaries stood for a polycrystal. The energies were measured hot, and ours are at 0 K. Works of separation are unchecked.", "our_tests": "These are of samples from all our crystals. Of 62 boundaries searched again, about three times as long and from other seeds, 4 fell by 3 to 5% in energy and no other by over 1%. In 30, grains 1.7 times as thick changed the energy by 1.3% on average (at most 6.5%), and the excess volume by 0.03 Å (10% of its mean). Relaxing 13 again, with no symmetry and the program's own tolerances and test for saddles, left 12 within 0.5%, while one grain of the other transformed. On six, VASP's r²SCAN was within 3% of our DFT code's in the work of separation, and in the energy within 4%, or 0.003 J/m² for a twin of 0.02.", "geometry": {"relation": "The upper grain is the lower one turned by 180° about the boundary's normal.", "disorientation_deg": 76, "lower_grain's_directions": {"x": "[1-100]", "y": "[22-4-3]"}, "r²SCAN_lattice_constants_A": [2.704, 2.704, 4.262], "in_series": ["symmetric tilt about [1-100], at 76° (the tilt angle, which is 0° on (0001))", "twins by 180° about the boundary's normal"]}, "boundary_energy_J_m2": {"r²SCAN": 1.985, "PBEsol": 2.144, "RPBE": 1.826}, "work_of_separation_J_m2": {"r²SCAN": 5.03, "PBEsol": 5.4, "RPBE": 4.22}, "agreement": "The methods agree on the sign of the boundary's energy, and span 16% of r²SCAN's value. The methods agree on the sign of the work of separation, and span 23% of r²SCAN's value.", "r²SCAN_form": {"about": "A bond joins atoms within 3.24 Å. An atom is disturbed if its nearest shells, of twelve or more atoms, lie, as a root mean square, over a tenth of the shortest bond from their places in either grain. A hole's radius is the distance from its middle to the nearest nucleus. Counts are for one boundary.", "excess_volume_A3_per_A2": 0.33, "repeat_in_coincidence_cells": 1, "repeat's_area_A2": 32.3, "the_boundary's_plane_is": "a mirror", "disturbed_atoms_per_nm2": 31.0, "net_bonds_missing_per_nm2": 18.6, "bonds_cut_in_separation_per_nm2": 43.4, "shortest_distances_A": {"bicrystal": {"Ru–Ru": 2.32}, "bulk": {"Ru–Ru": 2.64}}, "roomiest_hole's_radius_A": {"bicrystal": 2.19, "bulk": 1.89}}, "r²SCAN_sites": {"about": "The 4 most disturbed of the boundary's unlike sites, and then the bulk's.", "columns": ["element", "height_over_the_boundary_A", "in_each_repeat", "bonds", "shortest_bond_A", "mean_bond_A", "voronoi_volume_A3", "bader_charge_e"], "rows": [["Ru", 0.0, 2, 12, 2.68, 2.77, 15.5, -0.03], ["Ru", 1.16, 4, 10, 2.32, 2.63, 14.0, 0.0], ["Ru", 1.78, 4, 11, 2.6, 2.68, 14.6, 0.01], ["Ru", 2.61, 4, 12, 2.52, 2.68, 13.6, -0.01], ["Ru", "bulk", null, 12, 2.64, 2.67, 13.5, 0.0]]}, "r²SCAN_other_forms": [{"repeat_in_coincidence_cells": 1, "boundary_energy_J_m2": 2.132, "excess_volume_A3_per_A2": 0.26}, {"repeat_in_coincidence_cells": 2, "boundary_energy_J_m2": 2.228, "excess_volume_A3_per_A2": 0.35}], "r²SCAN_structure": {"about": "The relaxed bicrystal, in Cartesian Å. One boundary lies at z = 12.88, and the other at about 0.", "cell": [[4.684, 0.0, 0.0], [0.0, 6.886, 0.0], [0.0, 0.0, 25.767]], "atoms": ["Ru 2.74 0.72 0.00", "Ru 4.29 4.16 0.00", "Ru 0.39 1.71 1.16", "Ru 1.95 5.15 1.16", "Ru 4.27 6.17 1.78", "Ru 2.75 2.72 1.78", "Ru 1.98 0.39 2.61", "Ru 0.36 3.83 2.61", "Ru 4.25 1.45 3.56", "Ru 2.77 4.89 3.56", "Ru 0.39 5.96 4.34", "Ru 1.95 2.51 4.34", "Ru 2.73 0.13 5.19", "Ru 4.30 3.57 5.19", "Ru 1.95 4.64 6.00", "Ru 0.40 1.20 6.00", "Ru 2.74 2.25 6.88", "Ru 4.29 5.69 6.88", "Ru 0.38 3.32 7.69", "Ru 1.96 6.76 7.69", "Ru 2.73 4.37 8.55", "Ru 4.30 0.93 8.55", "Ru 0.43 5.44 9.32", "Ru 1.91 2.00 9.32", "Ru 2.70 6.50 10.27", "Ru 4.32 3.05 10.27", "Ru 1.93 4.16 11.10", "Ru 0.41 0.72 11.10", "Ru 2.73 1.74 11.72", "Ru 4.29 5.18 11.72", "Ru 1.94 6.17 12.88", "Ru 0.40 2.73 12.88", "Ru 4.29 5.18 14.05", "Ru 2.73 1.74 14.05", "Ru 0.41 0.72 14.66", "Ru 1.93 4.16 14.66", "Ru 2.70 6.50 15.50", "Ru 4.32 3.05 15.50", "Ru 0.43 5.44 16.44", "Ru 1.91 2.00 16.44", "Ru 4.30 0.93 17.22", "Ru 2.73 4.37 17.22", "Ru 1.96 6.76 18.07", "Ru 0.38 3.32 18.07", "Ru 2.74 2.25 18.89", "Ru 4.29 5.69 18.89", "Ru 1.95 4.64 19.76", "Ru 0.40 1.20 19.76", "Ru 4.30 3.57 20.58", "Ru 2.73 0.13 20.58", "Ru 1.95 2.51 21.43", "Ru 0.39 5.96 21.43", "Ru 4.25 1.45 22.21", "Ru 2.77 4.89 22.21", "Ru 1.98 0.39 23.15", "Ru 0.36 3.83 23.15", "Ru 2.75 2.72 23.99", "Ru 4.27 6.17 23.99", "Ru 1.95 5.15 24.60", "Ru 0.39 1.71 24.60"]}, "notes_on_the_results": {"doubts": ["In r²SCAN the cleaved cell is spin-polarised."]}, "run_times": ["search for the boundary's low forms, on the learned potential NEP89 (in LAMMPS) and the learned potential PET-MAD, 2 runs: 481 to 533 s each on 16 vCPUs (AMD EPYC).", "r²SCAN relaxation of the bulk, in our DFT code (2 atoms): 21 s on 16 vCPUs (AMD EPYC).", "r²SCAN relaxation of one form of the boundary, with single points of it and of the perfect crystal, in our DFT code, 5 runs (60 to 120 atoms): 155 to 480 s each on 16 vCPUs (AMD EPYC).", "search for the boundary's lowest vacancy and self-interstitial, on the search's potentials (120 atoms): 77 s on 16 vCPUs (AMD EPYC).", "r²SCAN relaxation of the boundary's supercell, in our DFT code, 2 runs (120 atoms): 26 to 101 s each on 16 vCPUs (AMD EPYC).", "search for the weakest cut, on the learned potential PET-MAD (60 atoms): 74 s on 16 vCPUs (AMD EPYC).", "r²SCAN relaxation and single point of the cleaved cell, in our DFT code, 2 runs (60 atoms): 1,296 to 2,906 s each on 16 vCPUs (AMD EPYC).", "r²SCAN single points of the bicrystal and the perfect crystal, in our DFT code, 2 runs (60 atoms): 354 to 578 s each on 16 vCPUs (AMD EPYC).", "PBEsol relaxation of the bulk, in our DFT code (2 atoms): 17 s on 16 vCPUs (AMD EPYC).", "PBEsol single points of the bicrystal and the perfect crystal, in our DFT code (60 atoms): 166 s on 16 vCPUs (AMD EPYC).", "PBEsol single point of the cleaved cell, in our DFT code (60 atoms): 226 s on 16 vCPUs (AMD EPYC).", "RPBE relaxation of the bulk, in our DFT code (2 atoms): 17 s on 16 vCPUs (AMD EPYC).", "RPBE single points of the bicrystal and the perfect crystal, in our DFT code (60 atoms): 187 s on 16 vCPUs (AMD EPYC).", "RPBE single point of the cleaved cell, in our DFT code (60 atoms): 350 s on 16 vCPUs (AMD EPYC).", "r²SCAN single points of the bicrystal and the perfect crystal, in our DFT code (120 atoms): 619 s on 32 vCPUs (AMD EPYC)."]}